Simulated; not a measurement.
{"formula": "Y2Pd3Au3", "space_group": "R32", "property": "Mössbauer parameters", "of": {"nucleus": "197Au"}, "method": {"name": "r²SCAN", "program": "dft", "known_error": "Those of linear gold(I) were 11 to 38% too small, and those of square-planar gold(III) up to 1.9 mm/s off, most of all where the measured one is near zero."}, "notes": ["Spin–orbit coupling is left out, which can move the gradients at and beside Au. In our tests it moved some heavy elements' by next to nothing, and Bi's in Bi₂Se₃ by over half.", "The line was fitted to shifts from −1.47 to +2.45 mm/s, so one outside that range may be further off."], "values": {"sites": {"Au": {"isomer_shift_mm_per_s": null, "quadrupole_splitting_mm_per_s": -2.73, "Vzz_1e21_V_per_m2": -25.3, "asymmetry": 0.34, "Vzz_axis": "towards a neighbouring Pd"}}}, "structure": {"cell": {"a": 7.368, "c": 9.726}, "sites": [["Y", "6c", 0, 0, 0.246], ["Pd", "9d", 0.2369, 0, 0], ["Au", "9e", 0.7599, 0, 0.5]], "relaxed_in": "r²SCAN", "starting_structure": "a calculated one from the Alexandria database"}, "ground_state": {"method": "r²SCAN", "program": "dft", "energy_above_hull_meV_per_atom": 89, "magnetic_order": "none"}, "notes_on_the_results": {"notes": ["The parameters are for atoms at rest. Velocities are for the γ ray of 77.3 keV. The splitting has the sign of eQVzz, for the ground level's tabulated quadrupole moment Q of +547 mb (Stone, IAEA, INDC(NDS)-0833, 2021).", "At Au the isomer shift comes out as +4.41 mm/s.", "By Löwdin's projections in the DFT code, Au's d orbitals hold 9.66 electrons, and dxy + dx²−y² − (dxz + dyz)/2 − dz² is +0.02, with z along the axis of Vzz. These counts move charge from anions to cations, so they compare only between sites with like neighbours, and to about 0.03 electron. A positive imbalance makes Vzz more positive, but uneven p orbitals, which aren't counted, often outweigh it.", "The isomer shift is against a source in Pt, from the density at the nucleus by a straight line that is fitted to the measured shifts of 12 sites. It misses those by nearly a fifth of their range, so the shift isn't given as a value."]}, "run_times": {"this_property": ["r²SCAN single point with electric field gradients (8 atoms, 2,916 k-points): 1.9 min on 4 vCPUs (Intel Xeon).", "r²SCAN single point with electric field gradients on a coarser k-mesh as a check (8 atoms, 1,372 k-points): 89 s on 4 vCPUs (Intel Xeon).", "r²SCAN single point (8 atoms, 9×9×9 k-mesh): 74 s on 4 vCPUs (Intel Xeon).", "Together these used 18 vCPU-minutes."]}}